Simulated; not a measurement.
{"formula": "SrMg3Ni", "space_group": "Pm-3m", "property": "orbital make-up of the electronic states", "method": {"name": "r²SCAN, with Löwdin's projections of the states", "program": "our DFT code", "known_error": "In our tests on 61 crystals, our DFT code and VASP agreed within 0.05 eV on a centre and 1 point on a share nine times in ten, but another choice of orbitals often changes a share by 10 to 60% of itself, and typically moves a centre by 0.1 eV, or by 0.3 for an early metal's d and 0.7 for a metal's p."}, "notes": ["Our DFT code projects the states on free atoms' orbitals, made orthogonal by Löwdin's method, and our own script averages over energy, so counts and shares are approximate.", "A shell's centre is the mean energy of the middle 80% of its filled states, over all its element's atoms, and its marks are the means around their 10% and 90% points. Its count includes its share of the bonds, so a formally empty shell has one too.", "Energies are from the Fermi level, and states are counted down to −12 eV. A shell may have gaps between its marks, so its centre is a mean and needn't be a level. Weight in a distant band can pull a mark far out, and the centre too.", "Densities of states are of both spins, and are converged to about 5%, except beside narrow peaks and in dips. Those at the Fermi level are averaged over about 0.1 eV, so beside a steep edge they take in its tail.", "The empty d shell of Sr is projected on for the shares, and not for the counts.", "The d shell of Sr is wide enough to take in part of the neighbours' states, so its weight at the Fermi level can be too high."], "caution": "Some of these results are doubtful; see the notes after them.", "values": {"filled_shells": {"Ni 3d": {"electrons_per_atom": 9.2, "centre_eV": -1.73, "lower_mark_eV": -2.1, "upper_mark_eV": -1.4}}, "states_at_the_fermi_level_per_eV_per_atom": 0.49, "mean_states_per_eV_per_atom_in_ranges_from_the_fermi_level": {"−1.5 to 0 eV": 0.48, "−0.3 to 0 eV": 0.56, "0 to 0.3 eV": 0.53, "0 to 1.5 eV": 0.45}, "shares_at_the_fermi_level_percent": {"Sr 4d": 36, "Ni 3d": 19, "the rest": 45}, "states_at_the_fermi_level_per_eV_per_atom_of_its_element": {"Sr 4d": 0.89, "Ni 3d": 0.46}}, "structure": {"cell": {"a": 4.981}, "sites": [["Sr", "1a", 0, 0, 0], ["Mg", "3c", 0, 0.5, 0.5], ["Ni", "1b", 0.5, 0.5, 0.5]], "relaxed_in": "r²SCAN", "starting_structure": "a calculated one from the Alexandria database"}, "ground_state": {"method": "r²SCAN", "program": "our DFT code", "energy_above_hull_meV_per_atom": 82, "magnetic_order": "none"}, "notes_on_the_results": {"notes": ["Within 1.5 eV of the Fermi level the density of states, per eV and atom and averaged over about 0.1 eV, is highest (1.60) at the lower end of that range. Within 1.5 eV of the Fermi level it is lowest (0.27) at +1.00 eV.", "The rest of the states lies in shells that aren't named, such as most elements' outer s, or in no orbital, as between the atoms. At the Fermi level it is so large that the named shells are a poor description. Most metals' empty p shells aren't projected on, so their neighbours' counts and shares take in part of that weight."]}, "run_times": {"this_property": ["Our DFT code, r²SCAN single point with density of states, 2 runs (5 atoms, 7×7×7 k-mesh, 13×13×13 k-mesh for the density of states): 10 s each on 4 vCPUs (AMD EPYC).", "Of these, the runs added for the analysis of the shells (methods run: r²SCAN) used 40 vCPU-seconds.", "Of these, the runs added for the analysis of the Fermi level (methods run: r²SCAN) used 40 vCPU-seconds.", "A calculation may also rest on runs that weren't added for it."]}}